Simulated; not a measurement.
{"formula": "Pr3WO6(BO3)", "space_group": "P6_3", "property": "second-order optical susceptibility", "method": {"name": "r²SCAN perturbation theory to third order, for the electrons at low frequency with the ions held", "program": "Our DFT code, with our own scripts for the figures over directions", "known_error": "In our tests on 17 crystals with gaps over 1.5 eV in r²SCAN, a main entry was typically 15% from the one measured with infrared light and at worst 3 times it, in NaNO₂, and small entries were far rougher."}, "notes": ["The response has local fields but no excitons, and keeps r²SCAN's own gap, which is about 3.8 eV on its k-mesh, though a mesh can miss the band edges.", "d is half of χ⁽²⁾, in Voigt's notation with x along a and z along c. Symmetry, and Kleinman's at low frequency, gives the entries that aren't listed, and all change sign in the inverted crystal.", "A powder's d is Kurtz and Perry's root mean square over orientations, which ignores phase matching. The largest d is a size, without its sign.", "The tests that give the known error had no compound of Pr.", "The values leave out spin–orbit coupling.", "The remaining notes are on the crystal's structure and ground state.", "Pr is calculated as trivalent, with its 4f electrons held in the core, so their moment and levels are left out. Its PAW file is pslibrary's, regenerated with an added f projector that was set by agreement with VASP.", "Pr's filled 4f level can really lie above the anions' bands, and narrow the gap greatly.", "The gap in r²SCAN is usually too narrow, unless a real 4f level lies inside it.", "The ground state's values with spin–orbit coupling are our DFT code's without it, plus the changes that VASP finds in r²SCAN, since our DFT code can't add it with our PAW files that hold 4f electrons in the core."], "structure": {"cell": {"a": 8.774, "c": 5.578}, "sites": [["Pr", "6c", 0.0842, 0.3592, 0], ["W", "2b", "1/3", "2/3", 0.459], ["B", "2a", 0, 0, 0.3431], ["O", "6c", 0.0449, 0.1741, 0.3508], ["O", "6c", 0.1402, 0.6213, 0.2352], ["O", "6c", 0.2013, 0.7285, 0.6604]], "relaxed_in": "r²SCAN", "starting_structure": "a calculated one from the Materials Project"}, "values": {"powder_d_pm_per_V": 0.61, "largest_d_with_pump_and_harmonic_polarised_alike_pm_per_V": 1.44, "light_polarised_for_that_d": "along c", "d_pm_per_V": {"d33": -1.44, "d31": 0.35}, "refractive_indices_for_light_polarised": {"across c": 2.031, "along c": 2.048}, "miller_ratio_pm_per_V": 0.019}, "ground_state": {"method": "r²SCAN", "program": "our DFT code", "energy_above_hull_meV_per_atom": 0, "magnetic_order_without_4f_moments": "none"}, "notes_on_the_results": {"notes": ["Miller's ratio is the powder's d over the cube of the mean linear susceptibility. The run bounds its own numerical error at 0.02 pm/V in an entry of d."]}, "run_times": {"this_property": ["Our DFT code, r²SCAN DFPT Raman tensors and χ⁽²⁾ with their ground state (28 atoms, 12 k-points, 96-point k-mesh for the field's response in a reduced basis): 19 min on 16 vCPUs (AMD EPYC)."]}}